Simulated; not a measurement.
{"formula": "AsSeI", "space_group": "P2_1/m", "property": "relaxed structure and ground state", "method": {"name": "PBEsol", "program": "dft", "in_general": "The crystal is relaxed with density functional theory in a plane-wave PAW code, using PBEsol, a GGA functional, with spin. DFT starts from a learned potential's guess (PET-MAD or PET-OMat) where that lies near the starting structure, and from the starting structure too where the guess goes far. A few collinear magnetic orders are tried wherever a moment survives, and the relaxation keeps the starting symmetry unless such an order lowers it. All this is at 0 K, for perfectly ordered crystals, without zero-point energy, spin–orbit coupling, a Hubbard U or long-range dispersion forces.", "caveats": ["Spin–orbit coupling, which is left out, may narrow this gap. In our tests on 207 iodides, pooled over methods from PBE and r²SCAN to hybrids and G₀W₀, it took 0.2 eV off the gap in the median, and up to 0.5."]}, "values": {"volume_Å3_per_atom": 29.88, "density_g_per_cm3": 5.2, "formation_energy_eV_per_atom": -0.191, "band_gap_eV": 1.05, "least_direct_gap_eV": 1.24, "magnetic_order": "none"}, "structure": {"cell": {"a": 6.77, "b": 3.877, "c": 6.839, "beta": 92.97}, "sites": [["As", "2e", 0.2208, 0.25, 0.0009], ["Se", "2e", 0.9101, 0.25, 0.7853], ["I", "2e", 0.607, 0.25, 0.2725]], "relaxed_in": "PBEsol", "starting_structure": "a measured one from the Crystallography Open Database", "before_relaxation": {"space_group": "P2_1/c", "cell": {"a": 8.839, "b": 4.189, "c": 12.729, "beta": 129.99}, "sites": [["As", "4e", 0.2187, 0.1378, 0.3608], ["Se", "4e", 0.0844, 0.5389, 0.1814], ["I", "4e", 0.3577, 0.0106, 0.0819]]}}, "measured": ["The calculation began from the structure of COD 1530126 (Doklady Akademii Nauk SSSR 251, 1396, 1980)."], "notes_on_the_results": {"notes": ["Relaxed AsSeI: space group P2_1/m, 6 atoms in the primitive cell, 29.88 Å³ per atom, 5.20 g/cm³", "The crystal began in space group P2_1/c with 12 atoms in the primitive cell, and ended within 0.03 Å of this higher symmetry.", "Neighbours: As has 3 Se (1 at 2.51 and 2 at 2.61 Å) and 3 I (2 at 2.97 and 1 at 3.13 Å) [AsSe₃I₃ octahedron, angles 81 to 96°]. Se has 3 As (1 at 2.51 and 2 at 2.61 Å). I has 3 As (2 at 2.97 and 1 at 3.13 Å).", "The strongest bonds, judged by their lengths, form layers, and the shortest contact between those is Se–I at 3.97 Å.", "DFT ends in this structure from a learned potential's guess, which lay near the starting structure.", "Formation energy: −0.191 eV per atom, from grey As (space group R-3m), trigonal Se (space group P3_121) and solid I₂ (space group Cmce).", "Magnetism: no moments survive from a start with parallel spins.", "Band gap (PBEsol): 1.05 eV, indirect, from a point near k = (0.24, 0.13, 0.31) to the zone-boundary point k = (0, 0, 0.5). The least direct gap is 1.24 eV, at a point near k = (0.33, 0, −0.14). Spin–orbit coupling, which is left out, may narrow this gap. In our tests on 207 iodides, pooled over methods from PBE and r²SCAN to hybrids and G₀W₀, it took 0.2 eV off the gap in the median, and up to 0.5. Here k is in the reciprocal axes of the conventional cell."]}, "run_times": {"this_calculation": ["PBEsol single point, 2 runs (spin-polarised): 9 s (6 atoms, 48 k-points) and 34 s (12 atoms, 24 k-points) on 4 vCPUs (Intel Xeon).", "PBEsol relaxation, 4 runs: from 19 s (6 atoms, 48 k-points, 7 steps) to 2.2 min (12 atoms, 24 k-points, 20 steps) on 4 vCPUs, summing to 4.3 min.", "PBEsol relaxation (12 atoms, 108 k-points, 4 steps): 16 s on 16 vCPUs (AMD EPYC).", "PBEsol single point with band energies, 4 runs (6 atoms, 48 k-points): from 5 s (bands at 10 k-points) to 9 s (bands at 54 k-points) on 4 vCPUs, summing to 30 s.", "Together these used 26 vCPU-minutes."]}}